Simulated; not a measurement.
{"formula": "Ca2RuO4", "space_group": "Pbca", "property": "pair of antisites", "of": {"defect": "Ca and Ru on each other's sites", "charge": 0}, "method": {"name": "r²SCAN supercell, relaxed in a fixed cell", "program": "dft", "known_error": "It wasn't checked against measurement; in seven tests a larger cell changed it by up to 0.34 eV, and may change it by more where the two atoms aren't neighbours or leave their sites."}, "notes": ["Two nearby atoms of unlike elements, from among Ca and Ru, were exchanged in an antiferromagnetic supercell of 112 atoms that repeats every 11.5 Å, and all atoms were relaxed in the fixed cell.", "Only the neutral defect was calculated, though in a crystal with a gap a charged one may cost less.", "The remaining notes are on the crystal's structure and ground state.", "r²SCAN can choose the wrong magnetic order, or give one to a crystal that really has none."], "caution": "The crystal's structure or ground state is in some doubt; see the notes after the results.", "structure": {"cell": {"a": 5.355, "b": 5.73, "c": 11.631}, "sites": [["Ca", "8c", -0.0004, 0.0677, 0.3532], ["Ru", "4a", 0, 0, 0], ["O", "8c", 0.0754, 0.0247, 0.8357], ["O", "8c", 0.1897, 0.1965, 0.5295]], "relaxed_in": "r²SCAN", "starting_structure": "a measured one from the Crystallography Open Database"}, "values": {"energy_to_exchange_two_nearby_atoms_eV": 2.34}, "ground_state": {"method": "r²SCAN", "program": "dft", "energy_above_hull_meV_per_atom": 21, "magnetic_order": "antiferromagnetic"}, "notes_on_the_results": {"notes": ["The cheapest pair is Ca–Ru (3.01 Å), whose exchange takes 2.34 eV.", "The mean distance to the atoms that were nearest to each site goes from 2.37 to 2.06 Å with Ru on Ca's site (6 O, which end at 1.90 to 2.15 Å) and from 2.01 to 2.25 Å with Ca on Ru's site (6 O, which end at 2.17 to 2.42 Å). The distances that shorten by 0.4 Å or more, to under 3.6 Å, are 1 O–Ru from 2.38 to 1.90 Å, 1 O–Ru from 2.54 to 2.12 Å, 1 Ca–O from 3.93 to 3.06 Å, 1 Ca–O from 4.13 to 3.30 Å, 1 O–O from 3.42 to 2.80 Å, 1 O–O from 3.58 to 2.90 Å and 5 more, which may include new bonds. Besides, 2 O move by 0.7 to 0.8 Å.", "The exchanged atoms' moments: Ru +1.1 μB, against +1.1 on its own site. Each is counted in a sphere whose size follows the atom's shortest bond, so part of a change can come from that. The crystal's gap in r²SCAN is 0.56 eV, and the swap leaves no level deep in it, and no free electrons or holes. Its empty levels lie down to about 0.1 eV under the conduction band.", "A learned potential (PET-OMat) gave DFT its first guesses, and found no other low minimum by pushing the atoms around this pair, leaving aside any in which it goes back. Also relaxed: Ca–Ru (3.20 Å), 0.48 eV higher.", "The remaining notes are on the crystal's structure and ground state.", "Without a U, the gap in r²SCAN of a compound with moments on an open d shell can be several times too narrow.", "The ground state leaves out spin–orbit coupling, which is strong on Ru, and can change or remove the moments, and with them the order and any gap."]}, "run_times": {"this_property": ["The learned potential PET-OMat, relaxations of a supercell with an antisite pair (112 atoms, 2 defect positions): 88 s on 16 vCPUs (AMD EPYC).", "r²SCAN relaxation in a fixed cell, 3 runs (112 atoms, 8 k-points, spin-polarised): from 4.0 min (5 steps) to 6.5 min (10 steps) on 16 vCPUs (AMD EPYC), summing to 17 min.", "r²SCAN single point, 6 runs (spin-polarised): from 15 s (28 atoms, 32 k-points) to 10 min (112 atoms, 36 k-points) on 16 vCPUs, summing to 20 min.", "Together these used 10 vCPU-hours.", "Its runs, timed or not, include those on the perfect crystal."]}}